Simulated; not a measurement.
{"fragment": "Si2Cl6", "formula": "Si2Cl6", "face": "C54-TiSi₂(131)", "about": "Part of a network of reactions for the thermal atomic layer deposition of TiSi2 on itself. The slab was cut from the crystal at rev-vdW-DF2's lattice (a = 4.805, b = 8.267, c = 8.541 Å), and is 7.5 Å thick, with its lowest 50% of atoms held and Si and Ti outermost. In rev-vdW-DF2 its surface energy is 10% above that of the lowest face that was tried, (111), at chemical potentials midway between those of the film's equilibria with its two neighbouring solids. In rev-vdW-DF2's tests of this slab with Cl, CO and an adatom, a finer k-mesh than the energies' moved an energy of adsorption by up to 0.01 eV (0.8%), a wider cell (where the site was the same) by 0.008 eV (0.5%), and more held layers by 0.01 eV (0.7%), where the percentages are of those energies' mean size. By rev-vdW-DF2's static energies this ending would take up more Si even at the film's Si-poor limit, so a lone fragment here binds to a face that would probably be partly covered. The film is taken to be this form of the crystal, though it may grow in another, or be amorphous.", "method": "Plane-wave PAW DFT. rev-vdW-DF2 made the structures and vibrations, from starts that learned potentials proposed, and r²SCAN+rVV10, optB88-vdW and RPBE are single points on those structures. optB88-vdW is close kin to rev-vdW-DF2, so their agreement shows little, and RPBE has no dispersion, so it binds large fragments too weakly. A star marks what is adsorbed. Each fragment is alone in its cell on a clean face, where a film that grows is crowded and rough. Energies are electronic, with no zero-point energy unless they say so. The slab is Ti24Si48, with its lowest 36 atoms held, in a cell of 1.11 nm² by 27.5 Å, with a dipole correction. Its k-mesh is 2×2 shifted for structures and 3×3 shifted for energies, which are extrapolated from a Gaussian smearing of 0.2 eV. Each energy had a search for lower electronic states. rev-vdW-DF2's also tested for a magnet, and the other methods have spin only where it found one. Free molecules and solids were relaxed in rev-vdW-DF2 too, in cells and meshes of their own, and each method has one cutoff for them and the slab. Atoms count as bonded within 1.22 times the sum of their covalent radii plus 0.1 Å, and hollows of different stacking aren't told apart. Wavenumbers are with the slab held still, so by the reduced mass the stretch of a bond to one of its atoms is too low, by up to about half where that atom is much the lighter.", "search": "The learned potential PET-MAD relaxed 112 starts, which were made by bringing the free molecule down onto the face, so a form that lies behind a barrier isn't among them. It then tried 96 changes to the lowest. Another learned potential relaxed 144 more starts. DFT relaxed 5 of the proposed structures.", "known_errors": ["Against 9 binding energies of H, O and small molecules on Ru, Rh and Ir, derived from measurements, the mean absolute error was 0.33 eV (29% of the mean size) in rev-vdW-DF2, 0.49 (43%) in r²SCAN+rVV10, 0.33 (29%) in optB88-vdW and 0.29 (25%) in RPBE. In rev-vdW-DF2, all of them were too strong. RPBE's error is mostly that of NH₃ and two alkanes, which it binds too weakly or not at all. In rev-vdW-DF2, 7 differences between them of over 0.2 eV (0.61 on average) were 25% off, and 100% had the right sign. So rev-vdW-DF2 missed our pass mark (0.2 eV and 25%, with differences under 50% off and 85% right in sign). Trends between faces are barely tested. No measured case had a halogen, a precursor or a large ligand, or was on Mo or a compound.", "A random 75 early fragments were searched again, about three times as hard and from another seed. In rev-vdW-DF2 that found a state over 0.1 eV lower (3% of a mean formation energy) in 6 of them, by at most 0.8 eV. The larger ones among them had had about 50 to 65 starts on PET-MAD, where later ones have 112."], "first_starts_that_became_something_else_on_PET-MAD": {"SiCl2SiCl3* + Cl*": 1}, "adsorption_energy_eV": {"reaction": "Si2Cl6(g) → Si2Cl6*", "rev-vdW-DF2": -1.16, "r²SCAN+rVV10": -1.21, "optB88-vdW": -1.3, "RPBE": 0.22, "range": "1.52 eV, 156% of their mean size (0.14 eV without RPBE)", "signs": "differ, but only by RPBE's"}, "formation_energy_eV": {"reaction": "6 HCl(g) + 2 SiH4(g) → Si2Cl6* + 7 H2(g)", "rev-vdW-DF2": -5.91, "r²SCAN+rVV10": -6.13, "optB88-vdW": -6.21, "RPBE": -3.79, "range": "2.42 eV, 44% of their mean size (0.30 eV without RPBE)", "signs": "agree"}, "desorption": {"about": "Whole, by detailed balance with an ideal gas, assuming that every collision sticks with no barrier, on 15 sites a nm². It may react sooner. The adsorbate's atoms vibrate harmonically on a rigid slab, with imaginary modes and those under 50 cm⁻¹ raised to that, which understates the entropy of what is loosely bound.", "°C": [200, 300, 400], "rev-vdW-DF2_zero_point_change_on_adsorbing_eV": 0.01, "free_energy_of_adsorption_at_10_Pa_eV": {"rev-vdW-DF2": [0.16, 0.42, 0.68], "r²SCAN+rVV10": [0.11, 0.37, 0.63], "optB88-vdW": [0.03, 0.29, 0.55]}, "log10_rate_constant_per_s": {"rev-vdW-DF2": [5.4, 7.4, 8.7], "r²SCAN+rVV10": [4.9, 6.9, 8.3], "optB88-vdW": [4.0, 6.2, 7.7], "range": [1.4, 1.2, 1.0]}, "unbound_at_this_structure_or_too_weakly_bound_for_a_rate_in": ["RPBE"]}, "in_rev-vdW-DF2": {"bonded": "Cl to 1 Ti (×2)", "bonds_to_the_slab_Å": {"Cl1–Ti(s)": [2.62], "Cl8–Ti(s)": [2.61]}, "own_bonds_Å": {"Cl1–Si2": 2.11, "Si2–Cl3": 2.03, "Si2–Cl4": 2.05, "Si2–Si5": 2.37, "Si5–Cl6": 2.03, "Si5–Cl7": 2.05, "Si5–Cl8": 2.11}, "bader_charge_e": -0.17, "bader_charges_e": {"Cl1": -0.75, "Si2": 2.11, "Cl3": -0.73, "Cl4": -0.71, "Si5": 2.1, "Cl6": -0.73, "Cl7": -0.71, "Cl8": -0.75}, "work_function_eV": {"clean": 4.38, "with_it": 3.84}, "d_band_centre_of_the_bonded_atoms_when_clean_eV": 0.95, "largest_move_of_a_slab_atom_Å": 0.06, "wavenumbers_cm-1": "22 26 30 46 49 62 63 79 90 113 120 125 165 180 193 202 213 296 401 504 510 564 578 586", "poses_and_their_eV_above_it_on_the_structures_mesh": [["Cl to 1 Ti (×2)", 0.0], ["Cl to 1 Ti (×2)", 0.06], ["Cl to 1 Ti (×2)", 0.11]], "structure_Å": "Cl1 0.00 0.00 2.58; Si2 0.53 1.69 3.73; Cl3 -0.55 3.31 3.18; Cl4 0.08 1.13 5.65; Si5 2.88 2.08 3.69; Cl6 3.88 0.42 3.09; Cl7 3.42 2.61 5.59; Cl8 3.44 3.75 2.53; Ti(s) -0.13 0.08 -0.03; Ti(s) 3.52 3.34 -0.04"}, "run_times": ["a search for a fragment's poses with the learned potential PET-MAD (80 atoms): 562 s on 16 vCPUs (AMD EPYC).", "relaxations with a learned potential, and not DFT (80 atoms): 21 s on one shared H100.", "rev-vdW-DF2 relaxation of a slab, 6 runs (72 to 80 atoms): 31 to 209 s each on 16 vCPUs (AMD EPYC, Intel Xeon).", "rev-vdW-DF2 single point on a slab, with a search for lower electronic states, 3 runs (72 to 80 atoms): 82 to 1,055 s each on 16 vCPUs (Intel Xeon).", "r²SCAN+rVV10 single point on a slab, with a search for lower electronic states, 2 runs (72 to 80 atoms): 221 to 293 s each on 16 vCPUs (Intel Xeon).", "optB88-vdW single point on a slab, with a search for lower electronic states, 2 runs (72 to 80 atoms): 39 to 48 s each on 16 vCPUs (AMD EPYC).", "RPBE single point on a slab, with a search for lower electronic states, 2 runs (72 to 80 atoms): 25 to 40 s each on 16 vCPUs (AMD EPYC).", "rev-vdW-DF2 force constants of an adsorbate by finite differences in the DFT code, 2 runs (80 atoms): 369 to 460 s each on 16 vCPUs (AMD EPYC, Intel Xeon)."]}